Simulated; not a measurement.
{"property": "formation energy and charge levels of a defect in a 2D semiconductor or insulator", "host": "monolayer MoS₂ (2H)", "formula": "MoS2", "defect": "Hf on a site of Mo beside O on a site of S", "symbol": "Hf_Mo–O_S", "series": ["Atoms on a site of Mo, beside O on a site of S, in monolayer MoS₂, with what is put in changing", "Monolayers with Hf on the site of a cation beside O on the site of an anion, with the host changing"], "method": "Plane-wave PAW DFT in our DFT code, on a free-standing monolayer that repeats only in its plane, with no symmetry and no vibrations. r²SCAN+rVV10 made 69 rough relaxations in a cell of 48 sites at one k-point, from different sites, remade bonds, random moves and net spins, and from the lowest neutral shapes among 120 relaxations in the learned potential PET-MAD and in another. r²SCAN+rVV10 relaxed the lowest few at each charge in the main cell of 108 sites at Γ, and HSE06, which has no dispersion here, relaxed the lowest few of those, and each charge's shape at the next. r²SCAN+rVV10 also tried HSE06's lowest. rev-vdW-DF2 relaxed only r²SCAN+rVV10's lowest, or failing that HSE06's. Each of these three functionals has its own lattice, which is held. Forces were brought under 0.025 eV/Å. The charges from −2 to +2 were tried. The screened hybrid is a single point on HSE06's structure. It is r²SCAN with a share of exact exchange that follows the sheet's calculated screening, from 6% at short range to 100% at long range. Spin–orbit coupling is only in the values that name it, which are single points with any moment along the normal. Each listed charge's lowest state in the main cell was tested by our DFT code's search for lower electronic states. A charged cell is corrected to a lone defect by our own form of the dielectric-slab correction (after Komsa and others, Phys. Rev. X 4, 031044), with r²SCAN+rVV10's static polarisabilities and the far atoms' potentials.", "lab_check_and_known_error": "This kind missed its lab check for levels, sites and ionisation energies, and passed it for the type of doping. The levels were measured by tunnelling in Mo and W dichalcogenides on substrates, while these sheets are free, and are themselves uncertain by 0.1 to 0.35 eV. With spin–orbit shifts added, HSE06's one-electron levels missed 21 measured depths by 0.30 eV on average (14% of the gap, against a mark of 10%), mostly by being shallower, and ordered 87% of clearly different pairs rightly. Its charge transition levels missed 12 by 0.29 eV (15%), the screened hybrid's by 0.27 (14%), and both ordered only 55% rightly. HSE06 had the measured type of doping in 24 of 26 cases, and the site, shape or spin in 10 of 14, some of them measured on thicker crystals, and two hosts' ionisation energies missed by 3% on average. Before doubtful measurements were set aside those were 25 of 29, 10 of 15 and, for three hosts, 6%. No formation energy was checked against a measurement. In r²SCAN+rVV10, and mostly in Mo and W dichalcogenides, a cell about twice as large moved formation energies and levels by 0.02 eV on average (under 1% of the mean energy or gap), though a shallow carrier's can move by 0.2. In that functional VASP repeated 49 formation energies to 0.02 eV on average (0.7% of their mean size), and 99 levels to under 0.01 eV (0.3% of the gap). In 59 cases from across this kind, a search with three times the starts found an HSE06 state that was over 0.1 eV lower (4% of a typical gap) at 10 of 195 charges, by up to 0.85 eV, though at none in a Mo or W dichalcogenide.", "definitions": "A defect counts as named while its guests stay near their sites and no other atom leaves its own by most of a bond. Other defects of the same atoms, such as swaps, weren't searched in full. Charge transition levels are thermodynamic, between the lowest shapes and spins found at each charge, and include the weakly screened energy of charging a sheet in vacuum. Of the band gaps, only the screened hybrid's and G₀W₀'s have that energy too, so a level just beyond another method's edge (a negative depth) can be inside a free sheet's gap. The screened hybrid's depths can be a few tenths of an eV too large, as its gap is mostly wider than G₀W₀'s and lacks spin–orbit coupling. A substrate or a dielectric would narrow the gap, and make donors and acceptors shallower. A carrier spreads over the cell if its mean weight on the outer half of the atoms is over 60% of that on all. A charge that is only such a carrier isn't counted, and a method that doesn't hold a charge has no value for its levels. A defect that is positive at mid-gap acts as a donor, and one that is negative as an acceptor, while a neutral one may still be a deep trap. There two charges are given where a level lies within 0.1 eV, and a neutral defect's spread carrier counts as given up. The screening length is 2π times the in-plane polarisability. One-electron levels are Kohn–Sham eigenvalues above that method's valence band, aligned by the far atoms with no charge correction. They're among the ten bands on either side of the last filled one, less those that spread over the cell. Without spin or spin–orbit coupling each holds two electrons. HSE06's solid reservoirs have r²SCAN+rVV10's cells, which are scaled to its own minimum unless they hold layers, chains or molecules. In a limit that is rich in one of the host's elements, the monolayer sets the other's, and no further compound is considered. A method in which the monolayer is unstable against its elements has no such limits. Heights count from the bent sheet, and nearest atoms are in Å from the defect's middle, with z along the normal. Moments are Hirshfeld's. A small v is a vacancy.", "notes": ["Hf_Mo–O_S(0) has opposed moments in HSE06, which favours them, so it may be a broken-symmetry stand-in for the true spin state. Its largest moment is 0.3 μB there, and 0.0 in r²SCAN+rVV10.", "In HSE06 the level to the charge +2 lies well inside the valence band, and isn't listed."], "host_values": {"lattice_constants_Å": {"HSE06": [3.15], "r²SCAN+rVV10": [3.172], "rev-vdW-DF2": [3.17]}, "bonds_in_HSE06_Å": {"Mo–S": [2.39]}, "band_gap_eV": {"HSE06": 2.22, "screened hybrid": 2.75, "r²SCAN+rVV10": 1.77, "rev-vdW-DF2": 1.73, "r²SCAN+rVV10 with spin–orbit coupling": 1.73, "G₀W₀ from r²SCAN, on HSE06's structure": 2.49}, "valence_band_from_the_vacuum_eV": {"HSE06": -6.38, "screened hybrid": -6.66, "r²SCAN+rVV10": -6.16, "rev-vdW-DF2": -6.16, "r²SCAN+rVV10 with spin–orbit coupling": -6.12}, "static_screening_length_in_r²SCAN+rVV10_Å": 42.2, "formation_energy_eV_per_formula_unit": {"HSE06": -2.92, "r²SCAN+rVV10": -2.78, "rev-vdW-DF2": -2.68}}, "formation_energy_when_neutral_eV": {"from hcp Hf, O₂ gas, bcc Mo and α-S": {"HSE06": -1.66, "r²SCAN+rVV10": -2.29, "rev-vdW-DF2": -2.08}, "on the two limits": "They are lower bounds, since a guest's own compounds with the host's elements may form first, which can raise them by several eV.", "Mo-rich, with Hf from hcp Hf and O from O₂ gas": {"HSE06": -3.12, "r²SCAN+rVV10": -3.67, "rev-vdW-DF2": -3.41}, "S-rich, with Hf from hcp Hf and O from O₂ gas": {"HSE06": -4.58, "r²SCAN+rVV10": -5.06, "rev-vdW-DF2": -4.75}}, "energy_to_part_it_into_its_two_neutral_defects_eV": {"HSE06": 0.58, "r²SCAN+rVV10": 0.58, "rev-vdW-DF2": 0.59}, "charge_with_the_Fermi_level_at_mid_gap": {"HSE06": "-1", "screened hybrid": "-1", "r²SCAN+rVV10": "-1", "rev-vdW-DF2": "0 or -1"}, "charges_stable_within_the_gap": {"HSE06": [0, -1, -2], "screened hybrid": [1, 0, -1, -2]}, "charge_transition_levels": [{"transition": "(+1/0)", "from_the_vacuum_eV": {"HSE06": -6.4, "screened hybrid": -6.41, "r²SCAN+rVV10": -6.4, "r²SCAN+rVV10 with spin–orbit coupling": -6.37}, "above_the_valence_band_eV": {"HSE06": -0.03, "screened hybrid": 0.25, "r²SCAN+rVV10": -0.24, "r²SCAN+rVV10 with spin–orbit coupling": -0.25}, "below_the_conduction_band_eV": {"HSE06": 2.25, "screened hybrid": 2.5, "r²SCAN+rVV10": 2.01, "r²SCAN+rVV10 with spin–orbit coupling": 1.98}}, {"transition": "(0/-1)", "from_the_vacuum_eV": {"HSE06": -5.45, "screened hybrid": -5.45, "r²SCAN+rVV10": -5.38, "rev-vdW-DF2": -5.39, "r²SCAN+rVV10 with spin–orbit coupling": -5.38}, "above_the_valence_band_eV": {"HSE06": 0.93, "screened hybrid": 1.21, "r²SCAN+rVV10": 0.78, "rev-vdW-DF2": 0.77, "r²SCAN+rVV10 with spin–orbit coupling": 0.75}, "below_the_conduction_band_eV": {"HSE06": 1.3, "screened hybrid": 1.54, "r²SCAN+rVV10": 0.99, "rev-vdW-DF2": 0.96, "r²SCAN+rVV10 with spin–orbit coupling": 0.98}}, {"transition": "(-1/-2)", "from_the_vacuum_eV": {"HSE06": -4.43, "screened hybrid": -4.42, "r²SCAN+rVV10": -4.38, "rev-vdW-DF2": -4.42, "r²SCAN+rVV10 with spin–orbit coupling": -4.37}, "above_the_valence_band_eV": {"HSE06": 1.94, "screened hybrid": 2.24, "r²SCAN+rVV10": 1.79, "rev-vdW-DF2": 1.74, "r²SCAN+rVV10 with spin–orbit coupling": 1.75}, "below_the_conduction_band_eV": {"HSE06": 0.28, "screened hybrid": 0.51, "r²SCAN+rVV10": -0.02, "rev-vdW-DF2": -0.01, "r²SCAN+rVV10 with spin–orbit coupling": -0.02}}], "agreement_of_the_methods": "HSE06, r²SCAN+rVV10 and rev-vdW-DF2 agree on the sign of the formation energy from the elements, and span 0.63 eV, or 28% of the largest. HSE06, screened hybrid, r²SCAN+rVV10 and rev-vdW-DF2 agree on its charge at mid-gap, though a level lies close to there. From the vacuum, the 3 functionals' (+1/0) levels span 0.01 eV, or 0% of HSE06's gap. From the vacuum, the 4 functionals' (0/-1) levels span 0.07 eV, or 3% of HSE06's gap. From the vacuum, the 4 functionals' (-1/-2) levels span 0.05 eV, or 2% of HSE06's gap.", "states": [{"charge": 1, "method": "HSE06", "net_spin_μB": 1, "structure": "One Hf lies 0.05 Å along the normal and 0.11 Å sideways from a site of Mo, with 1 O at 2.04 Å, 5 S at 2.51 (×4) and 2.56 Å and 6 Mo at 3.11 (×2), 3.23 (×2) and 3.31 (×2) Å. One O lies 0.56 Å inwards and 0.12 Å sideways from a site of S, with 1 Hf at 2.04 Å and 2 Mo at 2.05 Å. The two sites are 2.38 Å apart. The Hf and the O are 2.04 Å apart.", "largest_moments_μB": ["Mo 0.34", "Mo 0.34", "Mo -0.30", "Mo -0.30", "Mo 0.29", "Mo 0.29", "Hf 0.10"], "Bader_charges_e": ["Hf +2.13", "O -1.16"], "one_electron_levels_in_the_gap_eV": {"HSE06": ["0.77: up, empty, 57% on Mo, 33% on S, 8% on Hf", "1.94: up, empty, 75% on Mo, 23% on S", "0.56: down, empty, 63% on Mo, 28% on S, 7% on Hf", "0.83: down, empty, 53% on Mo, 34% on S, 9% on Hf"], "r²SCAN+rVV10 with spin–orbit coupling": ["0.13: empty", "0.33: empty", "0.38: empty"]}, "charge_correction_eV": 0.73, "nearest_atoms": ["Hf 0.00 -0.91 0.01", "O 0.00 0.91 0.93", "Mo -1.53 1.79 -0.12", "Mo 1.53 1.79 -0.12", "S 1.67 -1.96 1.56", "S 1.66 -1.98 -1.55", "S -1.67 -1.96 1.56", "S -1.66 -1.98 -1.55", "S 0.00 0.92 -1.78", "S -3.07 0.82 1.48", "S 3.07 0.82 1.48", "S -1.55 3.53 1.49", "S 1.55 3.53 1.49", "Mo 1.63 -3.79 0.01", "Mo -1.63 -3.79 0.01", "Mo 3.22 -1.05 -0.02", "Mo -3.22 -1.05 -0.02", "Mo 0.00 4.45 -0.07"], "next_states_found": [{"higher_by_eV": {"HSE06": 0.1}, "net_spin_μB": 3, "structure": "One Hf lies 0.05 Å along the normal and 0.10 Å sideways from a site of Mo, with 1 O at 2.06 Å, 5 S at 2.50 (×2), 2.52 (×2) and 2.56 Å and 6 Mo at 3.11 (×2), 3.23 (×2) and 3.31 (×2) Å. One O lies 0.54 Å inwards and 0.12 Å sideways from a site of S, with 2 Mo at 2.05 Å and 1 Hf at 2.06 Å. The two sites are 2.39 Å apart. The Hf and the O are 2.06 Å apart."}]}, {"charge": 0, "method": "HSE06", "net_spin_μB": 0, "structure": "One Hf lies 0.11 Å sideways from a site of Mo, with 1 O at 2.06 Å, 5 S at 2.50 (×2), 2.52 (×2) and 2.55 Å and 6 Mo at 3.06, 3.10, 3.18, 3.24, 3.30 and 3.32 Å. One O lies 0.56 Å inwards and 0.12 Å sideways from a site of S, with 2 Mo at 2.02 and 2.05 Å and 1 Hf at 2.06 Å. The two sites are 2.39 Å apart. The Hf and the O are 2.05 Å apart.", "largest_moments_μB": ["Mo 0.32", "Mo -0.27", "Mo -0.27", "Mo 0.21", "Mo 0.10", "Mo -0.06"], "Bader_charges_e": ["Hf +2.10", "O -1.16"], "one_electron_levels_in_the_gap_eV": {"HSE06": ["0.12: up, filled, 66% on Mo, 28% on S, 5% on Hf", "0.82: up, empty, 54% on Mo, 33% on S, 9% on Hf", "0.11: down, filled, 66% on Mo, 28% on S", "0.89: down, empty, 55% on Mo, 34% on S, 8% on Hf"], "r²SCAN+rVV10 with spin–orbit coupling": ["0.39 (×2): empty"]}, "nearest_atoms": ["Hf -0.02 -0.91 -0.01", "O 0.02 0.91 0.93", "Mo 1.52 1.77 -0.12", "Mo -1.53 1.74 -0.11", "S 1.67 -1.95 1.54", "S -1.67 -1.96 1.54", "S 1.67 -1.98 -1.56", "S -1.66 -1.99 -1.58", "S 0.00 0.92 -1.78", "S 3.07 0.82 1.48", "S 1.55 3.53 1.49", "S -3.08 0.82 1.49", "S -1.55 3.51 1.48", "Mo -3.20 -1.01 -0.03", "Mo 1.64 -3.79 0.00", "Mo -1.64 -3.79 0.00", "Mo 3.22 -1.04 -0.02", "Mo 0.00 4.46 -0.06"], "next_states_found": [{"higher_by_eV": {"HSE06": 0.1}, "net_spin_μB": 2, "structure": "One Hf lies 0.11 Å sideways from a site of Mo, with 1 O at 2.06 Å, 5 S at 2.49, 2.51 (×2) and 2.54 (×2) Å and 6 Mo at 3.05, 3.10, 3.16, 3.26, 3.29 and 3.33 Å. One O lies 0.54 Å inwards and 0.12 Å sideways from a site of S, with 2 Mo at 2.03 and 2.06 Å and 1 Hf at 2.06 Å. The two sites are 2.39 Å apart. The Hf and the O are 2.06 Å apart."}]}, {"charge": -1, "method": "HSE06", "net_spin_μB": 1, "structure": "One Hf lies 0.12 Å sideways from a site of Mo, with 1 O at 2.06 Å, 5 S at 2.52 Å and 6 Mo at 3.06 (×2), 3.19 (×2) and 3.31 (×2) Å. One O lies 0.54 Å inwards and 0.11 Å sideways from a site of S, with 2 Mo at 2.04 Å and 1 Hf at 2.06 Å. The two sites are 2.39 Å apart. The Hf and the O are 2.05 Å apart.", "largest_moments_μB": ["Mo 0.27", "Mo 0.27", "Hf 0.08", "Mo 0.08", "Mo 0.08"], "Bader_charges_e": ["Hf +2.08", "O -1.16"], "one_electron_levels_in_the_gap_eV": {"HSE06": ["0.15: up, filled, 68% on Mo, 27% on S", "0.40: up, filled, 52% on Mo, 35% on S, 8% on Hf", "0.23: down, filled, 65% on Mo, 27% on S, 6% on Hf", "0.28: down, filled, 63% on Mo, 29% on S, 6% on Hf", "1.10: down, empty, 54% on Mo, 35% on S, 8% on Hf"], "r²SCAN+rVV10 with spin–orbit coupling": ["0.01: filled", "0.14 (×2): filled", "0.25: filled", "0.39: filled", "0.68: empty"]}, "charge_correction_eV": 0.77, "nearest_atoms": ["Hf 0.00 -0.90 -0.04", "O 0.00 0.90 0.95", "Mo -1.53 1.74 -0.12", "Mo 1.53 1.74 -0.12", "S -1.65 -1.95 1.54", "S 1.65 -1.95 1.54", "S 1.66 -1.99 -1.59", "S -1.66 -1.99 -1.59", "S 0.00 0.90 -1.80", "S 1.55 3.50 1.49", "S -1.55 3.50 1.49", "S 3.07 0.82 1.48", "S -3.07 0.82 1.49", "Mo 3.19 -1.01 -0.03", "Mo -3.19 -1.01 -0.03", "Mo 1.63 -3.78 -0.01", "Mo -1.63 -3.78 -0.01", "Mo 0.00 4.45 -0.06"]}, {"charge": -2, "method": "HSE06", "net_spin_μB": 0, "structure": "One Hf lies 0.08 Å sideways from a site of Mo, with 1 O at 2.09 Å, 5 S at 2.50 (×4) and 2.52 Å and 6 Mo at 3.07 (×2), 3.19 (×2) and 3.26 (×2) Å. One O lies 0.53 Å inwards and 0.10 Å sideways from a site of S, with 2 Mo at 2.04 Å and 1 Hf at 2.09 Å. The two sites are 2.39 Å apart. The Hf and the O are 2.10 Å apart.", "Bader_charges_e": ["Hf +2.06", "O -1.16"], "one_electron_levels_in_the_gap_eV": {"HSE06": ["0.31 (×2): filled, 64% on Mo, 30% on S, 6% on Hf", "0.68: filled, 52% on Mo, 35% on S, 8% on Hf"], "r²SCAN+rVV10 with spin–orbit coupling": ["0.22 (×2): filled", "0.33 (×2): filled", "0.67 (×2): filled"]}, "charge_correction_eV": 3.09, "nearest_atoms": ["Hf 0.00 -0.92 -0.06", "O 0.00 0.92 0.95", "Mo -1.52 1.75 -0.11", "Mo 1.52 1.75 -0.12", "S 1.63 -1.91 1.55", "S -1.63 -1.91 1.55", "S -1.65 -1.96 -1.62", "S 1.65 -1.96 -1.62", "S 0.00 0.91 -1.80", "S 3.07 0.83 1.48", "S 1.54 3.52 1.49", "S -3.07 0.83 1.48", "S -1.54 3.52 1.49", "Mo 3.19 -1.00 -0.04", "Mo -3.19 -1.00 -0.04", "Mo -1.60 -3.76 -0.01", "Mo 1.60 -3.76 -0.01", "Mo 0.00 4.47 -0.06"]}], "run_times": ["r²SCAN+rVV10 single point in our DFT code (48 atoms): 16 s on 4 vCPUs (AMD EPYC).", "r²SCAN+rVV10 rough relaxations of the search, up to eight in turn, in our DFT code, 15 runs (48 atoms): 51 to 1,788 s each on 4 vCPUs (AMD EPYC 9755).", "relaxations with a learned potential, and not DFT (48 atoms): 5 s on one shared H100.", "relaxations with the learned potential PET-MAD, and not DFT (48 atoms): 80 s on 16 vCPUs (Intel Xeon).", "r²SCAN+rVV10 single point in our DFT code, 6 runs (108 atoms): 28 to 159 s each on 16 vCPUs (AMD EPYC, AMD EPYC 9755, Intel Xeon 6975P-C).", "r²SCAN+rVV10 relaxation in our DFT code, 8 runs (108 atoms): 79 to 280 s each on 16 vCPUs (AMD EPYC 9755, Intel Xeon 6975P-C, Intel Xeon Platinum 8488C).", "HSE06 single point in our DFT code (108 atoms): 13 s on one H200.", "HSE06 relaxation in our DFT code, 10 runs (108 atoms): 16 to 45 s each on one H100.", "HSE06 search for a lower electronic state in our DFT code, 5 runs (108 atoms): 46 to 221 s each on one H100.", "screened hybrid single point in our DFT code (108 atoms): 24 s on one H200.", "screened hybrid single point with a search for a lower electronic state in our DFT code, 5 runs (108 atoms): 42 to 126 s each on one H100.", "rev-vdW-DF2 single point in our DFT code (108 atoms): 30 s on 16 vCPUs (AMD EPYC).", "rev-vdW-DF2 relaxation with a search for a lower electronic state in our DFT code, 5 runs (108 atoms): 107 to 428 s each on 16 vCPUs (AMD EPYC 9755, Intel Xeon 6975P-C).", "r²SCAN+rVV10 search for a lower electronic state in our DFT code, 4 runs (108 atoms): 494 to 650 s each on 16 vCPUs (AMD EPYC 9755, Intel Xeon 6975P-C).", "r²SCAN+rVV10 spin–orbit single point in our DFT code (108 atoms): 11 s on one H200.", "r²SCAN+rVV10 spin–orbit single point with a search for a lower electronic state in our DFT code, 4 runs (108 atoms): 19 to 44 s each on one H100."]}